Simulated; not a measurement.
{"film": "amorphous InGaZnO₄ of low density (5.53 g/cm³)", "defect": "one added H", "method": "Plane-wave PAW DFT in VASP 6.6.1, with the potentials In_d, Ga_d_GW, Zn, O and H, at 450 eV, in a periodic amorphous cell of about 72 metal atoms, made self-consistent at the one k-point (¼, ¼, ¼). Each run begins with a rough one in PBEsol, which in a charged cell gives a BRMIX warning, as it starts from neutral atoms. Every run is a single point at a structure that r²SCAN relaxed in our DFT code, in a cell that a learned potential had quenched. A defect's structure is a minimum from a search about one site. It needn't be the lowest there, nor its charge the stable one. The cell has one defect for about 100 O, and a uniform background cancels any charge. Its O are matched to the perfect film's by the least movement, which also names any vacant site, and a distance from the defect is from the nearest of that site and its H. r²SCAN and LAK are meta-GGAs, and HSE06 is a screened hybrid. A quadrupole coupling, as NMR sees it, is C_Q = eQV_zz/h, where V_zz is the largest principal value in size of the electric field gradient at the nucleus, with the atoms at rest and no spin. η is that tensor's asymmetry, from 0 to 1, and near 1 the sign of C_Q means little. Q is 2.85783 for ²H, −25.58 for ¹⁷O, 772 for ¹¹⁵In, 107 for ⁷¹Ga and 122 for ⁶⁷Zn, in mb (Pyykkö, Mol. Phys. 116, 1328, 2018), the last good to 8%. The cores are frozen, so their polarisation is left out. The atoms described are any H, any hydroxyl's O, the nearest metal to any H on metal and, where electrons are trapped, the nearby metal or pair of metals whose spheres gain most s electrons in r²SCAN. Beside an H, those must also match the metals that hold the electrons in our DFT code. If that leaves no O or no metal, the most changed one is added, which is that within 4 Å whose 1s level the defect moves most, up or down. In, Ga and Zn count as bonded to O within 2.65, 2.35 and 2.5 Å, and to H within 2.45, 2.2 and 2.25, and H to O within 1.3.", "film's_making": "The film is modelled by 8 cubic, periodic and stoichiometric cells of 168 atoms, with no surface and no hydrogen of their own. A learned potential cooled each from a melt, at 10 K/ps from 1,900 to 700 K, in a swollen box that it then released, which left it less dense, with wider voids. r²SCAN relaxed the cells to zero pressure, though a cube keeps a shear stress of about 1 GPa, and aged them: it put a vacancy (neutral, and +2) or a proton at each O, or a hydride beside each metal atom, relaxed, undid that and relaxed again, and kept any form that was over 0.04 eV lower with no O–O or metal–metal bond. A wider search can still find lower ones. A sputtered or ALD film isn't made so, and its structure may differ.", "known_errors": "Against PySCF's r²SCAN with all electrons in 11 small molecules, the gradients at In, Ga and Zn were on average 10 to 12% too small with the usual potentials, and 2 to 4% with semicore ones, which free the next s and p shells. With either they were about 4% too small at O, and 3% too large at H. In four cells of amorphous InGaZnO₄, semicore potentials raised In's by 10%, Ga's by 9% and Zn's by 4%. No value here is corrected for that. In five defects' cells with the usual potentials, a cutoff of 600 eV or four k-points moved an element's in r²SCAN by under 1% on average. No larger cell was tried, and no second code has repeated a film.", "lab_check": "Against seven measured couplings of Zn, Ga and O in crystalline oxides and hydroxides, r²SCAN's median miss was 20%, which misses our bar of 15%, LAK's 20% and HSE06's 18%. r²SCAN's were 20 to 26% too small at three Ga, 43% at the one Zn, and up to 17% too large at three O. With semicore potentials, which we tried afterwards, its median miss was 18%. We found none at In or H, or in a film.", "series": "Quadrupole couplings: added H atoms in amorphous InGaZnO₄ of low density (5.53 g/cm³)", "cell": {"name": "cell 1, site 110", "atoms_with_no_defect": "In24 Ga24 Zn24 O96", "side_Å": 13.11, "film's_density_g/cm³": 5.53}, "charge": "+1", "hydrogen_is": "a hydroxyl", "atoms_within_4_Å_of_the_defect_or_described_below,_by_their_numbers_in_this_cell,_xyz_in_Å": "H 168: 0.00 0.00 0.00; O 89: -0.72 0.49 -0.43; Zn 49: -1.17 -0.89 -1.75; O 110: 1.50 -1.73 -0.09; Ga 30: -0.43 2.37 -0.20; O 144: -1.21 -2.29 -0.19; O 153: 0.89 2.32 1.05; O 121: -1.20 0.16 2.42; Zn 48: -1.46 -1.72 1.66; Zn 64: -2.58 0.82 1.04; O 130: 0.52 -0.93 -2.76; Zn 71: 0.57 0.78 2.90; Ga 46: 1.84 -1.81 -1.87; O 107: 2.44 0.17 2.20; Zn 53: 0.38 -3.35 0.17; Ga 42: 2.70 1.73 1.26; O 114: -2.10 2.68 0.51; Zn 70: 2.76 -1.64 1.32; O 154: -0.44 3.08 -1.85; O 75: 3.65 1.55 -0.28", "nuclei": [{"nucleus": "²H of atom 168", "is": "a hydroxyl's H", "neighbours_(and_how_many_O_each_metal_has)": "nearest O at 0.974 and 2.29 Å; its O has Ga at 1.92 Å (4 O), Zn at 1.96 Å (4 O), Zn at 2.39 Å (5 O)", "C_Q_MHz": {"r²SCAN": 0.273, "LAK": 0.273, "HSE06": 0.275}, "η": {"r²SCAN": 0.07, "LAK": 0.07, "HSE06": 0.07}}, {"nucleus": "¹⁷O of atom 89", "is": "a hydroxyl's O", "neighbours_(and_how_many_O_each_metal_has)": "Ga at 1.92 Å (4 O), Zn at 1.96 Å (4 O), Zn at 2.39 Å (5 O); H at 0.974 Å", "from_the_defect_Å": 0.97, "in_the_perfect_film": "Ga at 1.84 Å (4 O), Zn at 1.89 Å (4 O), Zn at 1.96 Å (4 O)", "moved_from_there_Å": 0.53, "in_the_perfect_film_in_r²SCAN": {"C_Q_MHz": 4.23, "η": 0.3}, "C_Q_MHz": {"r²SCAN": -6.25, "LAK": -6.55, "HSE06": -6.26}, "η": {"r²SCAN": 0.89, "LAK": 0.79, "HSE06": 0.92}}, {"nucleus": "⁶⁷Zn of atom 49", "is": "the most changed metal within 4 Å", "neighbours": "O at 1.93, 1.96, 1.97 and 2.09 Å; nearest metal In at 3.00 Å", "from_the_defect_Å": 2.29, "in_the_perfect_film": "O at 1.89, 1.97, 2.00 and 2.03 Å; nearest metal In at 3.00 Å", "moved_from_there_Å": 0.22, "in_the_perfect_film_in_r²SCAN": {"C_Q_MHz": 21.2, "η": 0.57}, "C_Q_MHz": {"r²SCAN": 25.2, "LAK": 25.6, "HSE06": 25.4}, "η": {"r²SCAN": 0.74, "LAK": 0.73, "HSE06": 0.78}}], "other_atoms_within_4_Å": {"columns": "the atom (and its neighbours), its distance from the defect in Å, C_Q in MHz in the perfect film in r²SCAN, the same here in r²SCAN, LAK and HSE06, and η here in r²SCAN", "rows": ["O 110 (GaZn2) 2.29 4.53 -3.87 -3.65 -4.02 0.63", "Ga 30 (4 O) 2.42 12.7 22.9 23.3 23.7 0.67", "O 144 (InZn3) 2.60 -3.32 -3.39 -3.25 -3.50 0.77", "O 153 (InGa2Zn) 2.70 -3.48 -3.93 -3.68 -4.08 0.38", "O 121 (InZn3, was In2Zn2) 2.71 -1.98 3.07 2.92 3.12 0.95", "Zn 48 (4 O) 2.81 -21.8 13.9 14.2 14.2 0.47", "Zn 64 (5 O, was 4 O) 2.90 -23.6 19.8 20.3 20.0 0.46", "O 130 (Ga2Zn) 2.96 5.53 5.67 5.22 5.87 0.54", "Zn 71 (5 O) 3.06 -18.8 -17.0 -17.5 -17.8 0.33", "Ga 46 (4 O) 3.19 -10.4 -8.7 -8.7 9.1 1.00", "O 107 (InGaZn2) 3.29 2.95 2.66 2.43 2.81 0.94", "Zn 53 (4 O) 3.37 43.0 46.0 46.7 46.0 0.22", "Ga 42 (4 O) 3.44 19.6 21.4 21.4 22.2 0.35", "O 114 (In2GaZn) 3.44 -2.32 -2.29 -2.19 -2.42 0.36", "Zn 70 (4 O) 3.47 -19.0 -18.3 -18.5 -18.9 0.77", "O 154 (InGa2) 3.62 4.98 4.76 4.38 5.00 0.54", "O 75 (InGaZn2) 3.98 -2.63 -2.52 -2.34 -2.63 0.90"]}, "run_times": ["r²SCAN ground state, with core levels and field gradients, in VASP, 2 runs (168 to 169 atoms): 727 to 1,008 s each on 16 vCPUs (AMD EPYC).", "LAK ground state, with core levels and field gradients, in VASP (169 atoms): 757 s on 16 vCPUs (Intel Xeon).", "HSE06 ground state, with core levels and field gradients, in VASP (169 atoms): 2,052 s on 16 vCPUs (Intel Xeon)."]}